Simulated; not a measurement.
{"film": "amorphous In–Ga–Zn oxide (In:Ga:Zn = 4:1:1)", "defect": "one added H", "method": "Plane-wave PAW DFT in VASP 6.6.1, with the potentials In_d, Ga_d_GW, Zn, O and H, at 450 eV, in a periodic amorphous cell of about 72 metal atoms, made self-consistent at the one k-point (¼, ¼, ¼). Each run begins with a rough one in PBEsol, which in a charged cell gives a BRMIX warning, as it starts from neutral atoms. Every run is a single point at a structure that r²SCAN relaxed in our DFT code, in a cell that a learned potential had quenched. A defect's structure is a minimum from a search about one site. It needn't be the lowest there, nor its charge the stable one. The cell has one defect for about 100 O, and a uniform background cancels any charge. Its O are matched to the perfect film's by the least movement, which also names any vacant site, and a distance from the defect is from the nearest of that site and its H. r²SCAN and LAK are meta-GGAs, and HSE06 is a screened hybrid. A quadrupole coupling, as NMR sees it, is C_Q = eQV_zz/h, where V_zz is the largest principal value in size of the electric field gradient at the nucleus, with the atoms at rest and no spin. η is that tensor's asymmetry, from 0 to 1, and near 1 the sign of C_Q means little. Q is 2.85783 for ²H, −25.58 for ¹⁷O, 772 for ¹¹⁵In, 107 for ⁷¹Ga and 122 for ⁶⁷Zn, in mb (Pyykkö, Mol. Phys. 116, 1328, 2018), the last good to 8%. The cores are frozen, so their polarisation is left out. The atoms described are any H, any hydroxyl's O, the nearest metal to any H on metal and, where electrons are trapped, the nearby metal or pair of metals whose spheres gain most s electrons in r²SCAN. Beside an H, those must also match the metals that hold the electrons in our DFT code. If that leaves no O or no metal, the most changed one is added, which is that within 4 Å whose 1s level the defect moves most, up or down. In, Ga and Zn count as bonded to O within 2.65, 2.35 and 2.5 Å, and to H within 2.45, 2.2 and 2.25, and H to O within 1.3.", "film's_making": "The film is modelled by 7 cubic, periodic and stoichiometric cells of 174 atoms, with no surface and no hydrogen of their own. A learned potential cooled each from a melt, at 10 K/ps from 1,900 to 700 K, at no pressure. 1 more of this film's cells was dropped for beginning to crystallise. r²SCAN relaxed the cells to zero pressure, though a cube keeps a shear stress of about 1 GPa, and aged them: it put a vacancy (neutral, and +2) or a proton at each O, or a hydride beside each metal atom, relaxed, undid that and relaxed again, and kept any form that was over 0.04 eV lower with no O–O or metal–metal bond. A wider search can still find lower ones. A sputtered or ALD film isn't made so, and its structure may differ.", "known_errors": "Against PySCF's r²SCAN with all electrons in 11 small molecules, the gradients at In, Ga and Zn were on average 10 to 12% too small with the usual potentials, and 2 to 4% with semicore ones, which free the next s and p shells. With either they were about 4% too small at O, and 3% too large at H. In four cells of amorphous InGaZnO₄, semicore potentials raised In's by 10%, Ga's by 9% and Zn's by 4%. No value here is corrected for that. In five defects' cells with the usual potentials, a cutoff of 600 eV or four k-points moved an element's in r²SCAN by under 1% on average. No larger cell was tried, and no second code has repeated a film.", "lab_check": "Against seven measured couplings of Zn, Ga and O in crystalline oxides and hydroxides, r²SCAN's median miss was 20%, which misses our bar of 15%, LAK's 20% and HSE06's 18%. r²SCAN's were 20 to 26% too small at three Ga, 43% at the one Zn, and up to 17% too large at three O. With semicore potentials, which we tried afterwards, its median miss was 18%. We found none at In or H, or in a film.", "series": "Quadrupole couplings: added H atoms in amorphous In–Ga–Zn oxide (In:Ga:Zn = 4:1:1)", "cell": {"name": "cell 5, site 103", "atoms_with_no_defect": "In48 Ga12 Zn12 O102", "side_Å": 13.17, "film's_density_g/cm³": 6.37}, "charge": "−1", "hydrogen_is": "H on metal", "atoms_within_4_Å_of_the_defect_or_described_below,_by_their_numbers_in_this_cell,_xyz_in_Å": "H 174: 0.00 0.00 0.00; Zn 65: 1.32 1.01 -0.47; In 8: -1.20 0.30 1.47; O 107: 0.65 1.26 2.16; O 92: 1.63 -0.05 -2.03; O 102: -2.50 -1.09 -0.21; O 105: -2.37 1.68 0.42; O 83: 1.86 -2.06 1.19; O 155: 0.81 2.93 -0.37; O 121: -1.49 1.41 -2.29; In 6: 2.22 -0.23 2.17; O 146: -1.12 -1.54 2.48; Zn 69: -1.13 2.90 -0.65; O 137: 2.87 1.23 0.72; In 47: -0.07 0.15 -3.24; O 103: -0.53 -1.85 -2.73; In 45: -3.15 0.53 -1.36; In 26: 0.11 -3.11 1.79; In 29: 2.19 -2.04 -2.19; In 22: -2.04 -2.73 -1.52; O 141: -0.99 -3.65 0.14; In 39: 1.94 3.05 1.57", "about_this_form": ["This form came from a search for H on metal, which usually isn't the lowest at this charge: in r²SCAN a hydroxyl beside a metal–metal bond is often lower."], "nuclei": [{"nucleus": "²H of atom 174", "is": "an H on metal", "neighbours_(and_how_many_O_each_metal_has)": "Zn at 1.73 Å (3 O), In at 1.92 Å (5 O); nearest O at 2.58 and 2.60 Å", "C_Q_MHz": {"r²SCAN": 0.05, "LAK": 0.052, "HSE06": 0.052}, "η": {"r²SCAN": 0.35, "LAK": 0.34, "HSE06": 0.34}}, {"nucleus": "¹⁷O of atom 107", "is": "the most changed O within 4 Å", "neighbours_(and_how_many_O_each_metal_has)": "Zn at 1.95 Å (5 O), In at 2.17 Å (5 O), In at 2.20 Å (5 O), In at 2.29 Å (7 O)", "from_the_defect_Å": 2.58, "in_the_perfect_film": "Zn at 1.98 Å (4 O), In at 2.05 Å (6 O), In at 2.13 Å (5 O)", "moved_from_there_Å": 1.1, "in_the_perfect_film_in_r²SCAN": {"C_Q_MHz": 2.98, "η": 0.77}, "C_Q_MHz": {"r²SCAN": 1.69, "LAK": 1.68, "HSE06": 1.85}, "η": {"r²SCAN": 0.76, "LAK": 0.78, "HSE06": 0.7}}, {"nucleus": "⁶⁷Zn of atom 65", "is": "the nearest metal to an H on metal", "neighbours": "O at 1.91, 1.97 and 1.99 Å; H at 1.73 Å; nearest metal In at 2.95 Å", "from_the_defect_Å": 1.73, "in_the_perfect_film": "O at 1.88, 1.98, 1.99 and 2.00 Å; nearest metal In at 2.92 Å", "moved_from_there_Å": 0.12, "in_the_perfect_film_in_r²SCAN": {"C_Q_MHz": -19.8, "η": 0.55}, "C_Q_MHz": {"r²SCAN": -19.6, "LAK": -19.6, "HSE06": -20.0}, "η": {"r²SCAN": 0.73, "LAK": 0.74, "HSE06": 0.71}}], "other_atoms_within_4_Å": {"columns": "the atom (and its neighbours), its distance from the defect in Å, C_Q in MHz in the perfect film in r²SCAN, the same here in r²SCAN, LAK and HSE06, and η here in r²SCAN", "rows": ["In 8 (5 O and 1 H, was 6 O) 1.92 231 -189 -187 -200 0.52", "O 92 (In2Zn) 2.61 6.16 5.87 5.55 6.07 0.56", "O 102 (In4) 2.74 -1.33 -2.12 -2.05 -2.22 0.91", "O 105 (In3Zn2) 2.94 -1.86 2.02 1.98 2.00 0.75", "O 83 (In2Ga) 3.02 5.29 5.50 5.09 5.76 0.54", "O 155 (InZn3) 3.06 -1.79 -1.39 -1.23 -1.47 0.69", "O 121 (In3Zn) 3.07 -2.72 -2.86 -2.78 -2.99 0.32", "In 6 (5 O) 3.12 -164 69 66 71 0.68", "O 146 (In3) 3.13 5.41 5.52 5.08 5.82 0.15", "Zn 69 (5 O) 3.18 8.3 11.4 11.7 12.0 0.37", "O 137 (In3Zn) 3.20 1.61 2.30 2.14 2.37 0.75", "In 47 (5 O) 3.24 166 155 151 164 0.91", "O 103 (In3) 3.34 3.48 3.37 3.09 3.59 0.53", "In 45 (5 O, was 6 O) 3.47 -220 240 240 252 0.80", "In 26 (6 O, was 5 O) 3.60 206 -196 -196 -204 0.70", "In 29 (5 O) 3.71 -216 -231 -229 -247 0.66", "In 22 (6 O) 3.73 131 114 111 122 0.73", "O 141 (In4) 3.78 -3.11 -3.29 -3.06 -3.45 0.65", "In 39 (7 O, was 6 O) 3.94 153 86 85 90 0.74"]}, "run_times": ["r²SCAN ground state, with core levels and field gradients, in VASP, 2 runs (174 to 175 atoms): 583 to 937 s each on 16 vCPUs (AMD EPYC).", "LAK ground state, with core levels and field gradients, in VASP (175 atoms): 623 s on 16 vCPUs (AMD EPYC).", "HSE06 ground state, with core levels and field gradients, in VASP (175 atoms): 3,048 s on 16 vCPUs (AMD EPYC)."]}